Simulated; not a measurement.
{"formula": "Pd8Ga2B", "space_group": "C2/m", "property": "electric field gradients and quadrupole couplings", "method": {"name": "r²SCAN", "program": "our DFT code", "known_error": "In our tests on 74 crystals, 83 quadrupole couplings of various elements lay typically 10% from the measured ones, and within 25% four times in five, though small ones can be far off."}, "notes": ["The gradients are for atoms at rest. Vzz is the tensor's principal value of largest size. A coupling is the size of eQVzz/h, for the isotope's tabulated quadrupole moment Q (Stone, IAEA, INDC(NDS)-0833, 2021). A site's number counts its element's sites in the structure's order."], "caution": "Some of these results are doubtful; see the notes after them.", "structure": {"cell": {"a": 14.236, "b": 4.331, "c": 5.44, "beta": 111.51}, "sites": [["Pd", "4i", 0.0958, 0, 0.3982], ["Pd", "4i", 0.1418, 0, 0.9413], ["Pd", "4i", 0.2947, 0, 0.7188], ["Pd", "4i", 0.4841, 0, 0.2281], ["Ga", "4i", 0.3219, 0, 0.2935], ["B", "2a", 0, 0, 0]], "relaxed_in": "r²SCAN", "starting_structure": "a calculated one from the Alexandria database"}, "values": {"sites": {"Pd1": {"Vzz_1e21_V_per_m2": -2.18, "asymmetry": 0.6, "isotope": "105Pd", "quadrupole_coupling_size_MHz": 34.9, "highest_NQR_line_MHz": 9.85}, "Pd2": {"Vzz_1e21_V_per_m2": 4.03, "asymmetry": 0.17, "isotope": "105Pd", "quadrupole_coupling_size_MHz": 64.3, "highest_NQR_line_MHz": 19.2}, "Pd3": {"Vzz_1e21_V_per_m2": 2.22, "asymmetry": 0.41, "isotope": "105Pd", "quadrupole_coupling_size_MHz": 35.4, "highest_NQR_line_MHz": 10.3}, "Pd4": {"Vzz_1e21_V_per_m2": 2.13, "asymmetry": 0.76, "isotope": "105Pd", "quadrupole_coupling_size_MHz": 34.0, "highest_NQR_line_MHz": 9.36}, "Ga": {"Vzz_1e21_V_per_m2": 2.67, "asymmetry": 0.88, "Vzz_axis": "at 72° to its shortest bond (to Pd)", "isotope": "69Ga", "quadrupole_coupling_size_MHz": 11.0, "highest_NQR_line_MHz": 6.18}, "B": {"Vzz_1e21_V_per_m2": 1.24, "asymmetry": 0.47, "isotope": "11B", "quadrupole_coupling_size_MHz": 1.22, "highest_NQR_line_MHz": 0.631}}}, "ground_state": {"method": "r²SCAN", "program": "our DFT code", "energy_above_hull_meV_per_atom": 88, "magnetic_order": "none"}, "notes_on_the_results": {"notes": ["By Löwdin's projections, Ga's p orbital along the axis of Vzz holds 0.70 electrons, and the two across it 0.74 each on average. These counts move charge from anions to cations, so they compare only between sites with like neighbours, and to about 0.03 electron. In our tests an imbalance of under 0.2 electron followed the gradient poorly.", "The gradient at Pd1, Pd2, Pd3 and Pd4 is what is left of large parts that cancel. In our repeats of gradients over 0.3 × 10²¹ V/m² that passed our other checks, our DFT code's and VASP's sizes differed by over a quarter at 3 of 36 sites of Pd and 12 of 55 of Pt.", "At Pd1, Pd2, Pd3, Pd4 and B, a coarser mesh of k-points may change the gradient by up to a quarter, or by 0.04 × 10²¹ V/m² where it is small.", "Where the asymmetry is near 1, Vzz's sign and axis say little."]}, "run_times": {"this_property": ["Our DFT code, r²SCAN single point with electric field gradients, 2 runs (11 atoms): 23 s (576 k-points) and 43 s (1,296 k-points) on 16 vCPUs (Intel Xeon).", "Our DFT code, r²SCAN single point (11 atoms, 576 k-points): 34 s on 16 vCPUs (Intel Xeon).", "Together these used 27 vCPU-minutes."]}}